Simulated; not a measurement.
{"material": "amorphous SiO₂/largely crystalline HfO₂ with an oxide layer of 50% Lu and 50% V", "family": "dipole layers between amorphous silica and largely crystalline hafnia", "design": {"dopant": "V", "codopant": "Lu", "share": 50}, "added_cations_1e14_per_cm2": {"Lu": 3.63, "V": 3.63}, "method": "Learned potentials made this structure. NEP89 quenched the two films, and PET-MAD relaxed them, and then, with every mass set to 25 u, melted the middle of the stack at 5000 K, held it at 3200 K for 4.5 ps, cooled it to 1400 K in 9 ps and then to 100 K, and relaxed it. r²SCAN at 500 eV (PAW, Γ point, dipole correction) then relaxed it for up to 12 steps, towards 0.12 eV/Å. Atoms tagged 0 stayed where the potentials put them, and those tagged 2 moved as one body. The undoped stacks' and crystalline oxides' values were calculated beforehand in the DFT code, with the same PAW files. A threshold shift is the vacuum step of a blank, which is the same stack with a layer of HfO₂, less this stack's.", "check_against_measurements": "This method missed its check: for six elements, differences between mean shifts were 0.32 V off, where 0.25 was allowed and predicting no change gives 0.44. That supports a large change's direction, and not its size. The other quantities are unchecked. No measured shift was compared for Lu. No measured shift was compared for V.", "limits": "There is no silicon channel, gate metal or fixed charge, and the layer was put at the interface by hand. The potentials have no explicit long-range electrostatics. PET-MAD's energies favour large dipoles more than r²SCAN's do, so it probably exaggerates differences between layers. The slab's free faces can set its gap. The melt's height is fixed by an assumed volume for each oxide, which the added thickness mostly repeats.", "note": "This is one small glass. Its step scatters from glass to glass by 0.6 to 1.2 V, depending on the layer, so only the mean of many is a prediction. A state's shares are as the DFT code divides it among the atoms, and another division would give other shares.", "zero_of_the_shifts": "The blank only adds HfO₂ to HfO₂, which should shift nothing, yet its vacuum step lies 0.26 ± 0.05 V from that of the stack with no layer, for an unknown cause. So the zero of these shifts is unsure by about that much, and those from the blank were mostly more negative than the measured ones. This layer's mean shift is negative from the blank and positive from the stack with no layer, so the calculation doesn't show which way it moves a threshold.", "threshold_shift_of_all_cells_V": {"mean": -0.132, "standard_error": 0.076, "cells": 128, "mean_from_the_stack_with_no_layer": 0.132}, "r2SCAN": {"vacuum_step_hafnia_less_silica_eV": -2.981, "slab_gap_eV": 1.996, "highest_filled_state_shares": {"Si": 0.01, "O": 0.91, "Hf": 0.01, "V": 0.0, "Lu": 0.06}, "lowest_empty_state_shares": {"Si": 0.0, "O": 0.25, "Hf": 0.05, "V": 0.7, "Lu": 0.0}, "threshold_shift_V": 1.375, "largest_force_left_eV_per_angstrom": 0.11, "dopants": {"Lu": {"effective_coordination_number": 5.13, "oxygen_bond_angstrom": 2.178, "share_of_its_oxygens_on_Si": 0.28, "share_of_its_oxygens_on_Hf": 0.39}, "V": {"effective_coordination_number": 3.97, "oxygen_bond_angstrom": 1.74, "share_of_its_oxygens_on_Si": 0.06, "share_of_its_oxygens_on_Hf": 0.53}}, "Si_O_Si_bridges": 44, "oxygens_on_one_Si": 8, "O_O_bonds": 0}, "structure_from_the_learned_potentials": {"cell_angstrom": [10.5, 10.5, 30.0], "elements": "Si Si O O Si O O Si O Si Si Si O O O O Si Si O O O O Si O O O O O Si O Si O O O O O Si O Si O Si O O O O O O O O O Si O Si Si Si Si O Si O O O O O Si Si O O O O O O Si O Hf O Hf O O O O O O O O O Hf O Hf Hf O O O O O O Hf Hf O Hf Hf O O O O O O Hf Hf O Hf Hf Hf O O Hf O Hf O O Hf O Hf O O Hf Hf O Hf O O O O O O Hf O O O O Hf O Hf O O O O O V O O O O O Lu O Lu O O O O O V Lu O V Lu O V", "tags": "011000010001101000101101010110100101011010111000000101110001111011010101222121111121211212211212111121122221112122212222222212112221112211221111111111111111111111111111", "positions_angstrom": [[4.136, 7.156, 6.543], [4.816, 1.679, 14.975], [8.334, 4.473, 11.308], [8.192, 3.64, 8.862], [0.783, 10.255, 6.195], [3.46, 0.611, 9.228], [5.888, 6.121, 8.762], [3.809, 6.42, 11.859], [10.328, 5.417, 8.14], [1.398, 2.364, 6.689], [1.23, 7.497, 6.114], [4.278, 6.201, 14.842], [3.413, 2.311, 15.546], [1.045, 3.868, 6.265], [2.54, 2.846, 10.194], [9.166, 0.664, 9.06], [3.33, 0.616, 7.62], [4.938, 7.411, 9.159], [4.642, 6.333, 13.258], [4.761, 0.127, 7.081], [2.894, 4.105, 17.398], [7.01, 10.036, 16.251], [5.347, 4.935, 7.74], [3.379, 0.903, 11.795], [4.253, 4.158, 8.649], [4.599, 0.102, 15.11], [7.31, 9.97, 7.296], [1.136, 6.402, 10.198], [9.046, 8.171, 11.004], [4.71, 5.647, 6.424], [8.537, 3.19, 10.393], [0.608, 2.029, 8.07], [0.932, 1.259, 5.56], [1.078, 0.649, 10.315], [3.703, 7.352, 8.102], [3.722, 4.964, 11.173], [5.804, 9.42, 7.365], [5.039, 2.721, 10.845], [8.733, 5.573, 12.435], [8.168, 1.87, 6.915], [10.495, 1.51, 9.465], [9.794, 10.191, 6.792], [8.223, 9.562, 11.002], [8.207, 0.459, 13.194], [2.345, 6.946, 12.345], [0.265, 6.257, 5.671], [1.03, 7.616, 7.744], [5.348, 8.243, 6.297], [2.071, 10.156, 7.214], [5.714, 8.797, 8.868], [7.937, 3.423, 7.288], [10.105, 2.77, 10.379], [8.584, 0.428, 7.539], [2.584, 1.229, 10.431], [3.917, 3.712, 10.184], [0.851, 6.828, 11.759], [6.418, 3.913, 7.111], [10.377, 4.962, 6.578], [2.784, 7.264, 5.687], [4.478, 7.373, 10.718], [0.016, 8.239, 11.766], [10.394, 5.736, 12.509], [5.965, 0.329, 11.735], [0.256, 6.779, 8.909], [4.894, 1.516, 11.957], [8.216, 7.019, 11.821], [2.973, 2.084, 6.991], [9.46, 7.634, 9.489], [0.846, 8.879, 5.344], [8.091, 5.069, 13.804], [8.918, 4.305, 6.333], [7.604, 0.419, 11.722], [3.542, 0.394, 24.592], [10.162, 7.391, 23.128], [6.028, 2.142, 22.828], [1.974, 9.573, 20.922], [6.026, 5.641, 22.835], [6.134, 2.372, 19.347], [4.783, 3.886, 21.071], [0.915, 8.972, 19.358], [8.878, 8.144, 15.217], [9.99, 7.446, 20.971], [0.777, 9.14, 22.836], [10.434, 0.307, 20.989], [0.775, 5.642, 22.841], [5.516, 6.2, 17.456], [9.142, 7.991, 18.025], [2.249, 2.142, 24.22], [4.069, 2.158, 20.116], [8.791, 3.89, 24.597], [8.752, 2.147, 22.632], [8.844, 1.764, 16.162], [3.113, 8.835, 17.094], [3.504, 2.149, 22.636], [7.367, 3.955, 21.007], [10.162, 3.892, 23.125], [0.772, 2.197, 20.328], [2.07, 6.698, 20.604], [7.043, 6.066, 20.837], [7.203, 1.778, 20.91], [6.027, 9.141, 22.833], [5.79, 8.002, 18.156], [7.612, 3.66, 17.509], [3.503, 9.14, 22.639], [3.54, 3.891, 24.594], [8.749, 5.641, 22.64], [2.248, 5.64, 24.225], [9.22, 9.135, 19.715], [6.262, 5.294, 19.151], [5.742, 9.173, 19.844], [2.248, 9.14, 24.223], [2.395, 7.788, 18.502], [8.791, 0.394, 24.587], [8.789, 7.391, 24.598], [7.497, 9.14, 24.221], [7.497, 7.945, 20.252], [10.165, 0.392, 23.12], [6.35, 3.89, 24.646], [3.5, 5.641, 22.638], [7.499, 2.142, 24.217], [3.539, 7.391, 24.593], [4.915, 0.392, 23.122], [6.352, 0.393, 24.646], [1.1, 3.89, 24.652], [0.278, 5.827, 20.118], [7.497, 5.64, 24.223], [0.902, 2.892, 16.302], [3.622, 5.441, 20.438], [1.102, 0.392, 24.646], [1.099, 7.394, 24.656], [6.349, 7.392, 24.649], [5.463, 10.427, 18.31], [3.554, 8.927, 19.882], [2.423, 0.953, 20.652], [4.911, 3.891, 23.121], [8.751, 9.138, 22.638], [5.158, 7.018, 20.996], [1.024, 6.159, 18.262], [0.777, 2.143, 22.833], [4.912, 7.389, 23.122], [10.497, 3.973, 20.998], [5.035, 9.345, 16.568], [7.575, 10.433, 20.137], [7.352, 6.17, 16.589], [8.746, 2.445, 19.586], [9.298, 0.233, 18.181], [3.522, 1.763, 18.253], [2.533, 2.556, 17.033], [5.027, 2.17, 13.435], [0.271, 0.087, 16.003], [5.179, 5.027, 15.626], [2.731, 5.99, 15.175], [9.869, 5.889, 16.134], [8.683, 10.253, 15.024], [2.463, 3.622, 20.168], [7.163, 4.185, 15.417], [7.785, 1.866, 10.959], [8.812, 5.366, 19.393], [6.087, 2.259, 15.811], [5.211, 0.572, 21.03], [0.905, 1.849, 18.425], [7.854, 3.926, 19.173], [1.269, 5.089, 16.313], [4.943, 7.446, 15.711], [8.829, 7.128, 16.532], [7.1, 1.237, 17.564], [3.774, 6.223, 18.577], [10.238, 1.223, 17.048]]}, "structure_after_r2SCAN": {"cell_angstrom": [10.5, 10.5, 30.0], "elements": "Si Si O O Si O O Si O Si Si Si O O O O Si Si O O O O Si O O O O O Si O Si O O O O O Si O Si O Si O O O O O O O O O Si O Si Si Si Si O Si O O O O O Si Si O O O O O O Si O Hf O Hf O O O O O O O O O Hf O Hf Hf O O O O O O Hf Hf O Hf Hf O O O O O O Hf Hf O Hf Hf Hf O O Hf O Hf O O Hf O Hf O O Hf Hf O Hf O O O O O O Hf O O O O Hf O Hf O O O O O V O O O O O Lu O Lu O O O O O V Lu O V Lu O V", "tags": "011000010001101000101101010110100101011010111000000101110001111011010101222121111121211212211212111121122221112122212222222212112221112211221111111111111111111111111111", "positions_angstrom": [[4.136, 7.156, 6.543], [4.981, 1.914, 14.906], [8.378, 4.513, 11.284], [8.192, 3.64, 8.862], [0.783, 10.255, 6.195], [3.46, 0.611, 9.228], [5.888, 6.121, 8.762], [3.851, 6.438, 11.847], [10.328, 5.417, 8.14], [1.398, 2.364, 6.689], [1.23, 7.497, 6.114], [4.48, 6.457, 14.805], [3.597, 2.56, 15.517], [1.045, 3.868, 6.265], [2.557, 2.864, 10.21], [9.166, 0.664, 9.06], [3.33, 0.616, 7.62], [4.938, 7.411, 9.159], [4.749, 6.435, 13.21], [4.761, 0.127, 7.081], [3.093, 4.386, 17.349], [7.274, 10.287, 16.175], [5.347, 4.935, 7.74], [3.428, 0.949, 11.802], [4.253, 4.158, 8.649], [4.789, 0.337, 15.039], [7.31, 9.97, 7.296], [1.182, 6.429, 10.172], [9.092, 8.224, 10.98], [4.71, 5.647, 6.424], [8.564, 3.217, 10.378], [0.608, 2.029, 8.07], [0.932, 1.259, 5.56], [1.094, 0.669, 10.333], [3.703, 7.352, 8.102], [3.781, 4.963, 11.204], [5.804, 9.42, 7.365], [5.079, 2.722, 10.773], [8.805, 5.638, 12.362], [8.168, 1.87, 6.915], [10.504, 1.506, 9.464], [9.794, 10.191, 6.792], [8.26, 9.607, 11.0], [8.318, 0.567, 13.138], [2.388, 6.953, 12.344], [0.265, 6.257, 5.671], [1.03, 7.616, 7.744], [5.348, 8.243, 6.297], [2.071, 10.156, 7.214], [5.714, 8.797, 8.868], [7.937, 3.423, 7.288], [10.12, 2.772, 10.378], [8.584, 0.428, 7.539], [2.606, 1.246, 10.438], [3.935, 3.725, 10.18], [0.908, 6.872, 11.72], [6.418, 3.913, 7.111], [10.377, 4.962, 6.578], [2.784, 7.264, 5.687], [4.479, 7.4, 10.708], [0.071, 8.283, 11.728], [10.452, 5.776, 12.454], [6.01, 0.367, 11.782], [0.256, 6.779, 8.909], [4.943, 1.571, 11.93], [8.26, 7.076, 11.791], [2.973, 2.084, 6.991], [9.477, 7.654, 9.479], [0.846, 8.879, 5.344], [8.203, 5.2, 13.766], [8.918, 4.305, 6.333], [7.643, 0.471, 11.698], [3.797, 0.761, 24.505], [10.417, 7.758, 23.041], [6.283, 2.509, 22.741], [2.206, 9.916, 20.813], [6.281, 6.008, 22.748], [6.4, 2.71, 19.269], [5.047, 4.25, 20.992], [1.166, 9.321, 19.25], [9.127, 8.37, 15.13], [10.252, 7.823, 20.886], [1.032, 9.507, 22.749], [10.677, 0.661, 20.907], [1.03, 6.009, 22.754], [5.738, 6.489, 17.384], [9.373, 8.271, 17.939], [2.504, 2.509, 24.133], [4.3, 2.502, 20.051], [9.046, 4.257, 24.51], [9.007, 2.514, 22.546], [9.074, 2.031, 16.027], [3.382, 9.138, 16.998], [3.76, 2.516, 22.549], [7.641, 4.295, 20.936], [10.417, 4.259, 23.038], [0.981, 2.534, 20.235], [2.306, 7.043, 20.53], [7.265, 6.394, 20.734], [7.45, 2.117, 20.817], [6.282, 9.508, 22.746], [6.027, 8.289, 18.086], [7.907, 3.899, 17.447], [3.758, 9.507, 22.552], [3.795, 4.258, 24.508], [9.004, 6.008, 22.553], [2.503, 6.007, 24.138], [9.455, 9.473, 19.578], [6.533, 5.592, 19.05], [5.969, 9.5, 19.735], [2.503, 9.507, 24.136], [2.645, 8.123, 18.395], [9.046, 0.761, 24.5], [9.044, 7.758, 24.511], [7.752, 9.507, 24.134], [7.746, 8.269, 20.169], [10.42, 0.759, 23.033], [6.605, 4.257, 24.559], [3.754, 6.008, 22.551], [7.754, 2.509, 24.13], [3.794, 7.758, 24.506], [5.17, 0.759, 23.035], [6.607, 0.76, 24.559], [1.354, 4.257, 24.565], [0.509, 6.199, 20.026], [7.752, 6.007, 24.136], [1.089, 3.164, 16.243], [3.835, 5.772, 20.364], [1.357, 0.76, 24.559], [1.354, 7.76, 24.569], [6.604, 7.759, 24.562], [5.701, 10.732, 18.207], [3.788, 9.266, 19.789], [2.654, 1.303, 20.593], [5.166, 4.258, 23.034], [9.006, 9.505, 22.551], [5.395, 7.356, 20.904], [1.264, 6.486, 18.185], [1.032, 2.51, 22.746], [5.167, 7.756, 23.035], [10.775, 4.347, 20.919], [5.308, 9.602, 16.461], [7.814, 10.778, 20.014], [7.565, 6.438, 16.511], [9.047, 2.784, 19.545], [9.544, 0.561, 18.09], [3.757, 2.051, 18.209], [2.738, 2.828, 17.011], [5.119, 2.35, 13.352], [0.56, 0.388, 15.935], [5.347, 5.284, 15.624], [2.941, 6.349, 15.213], [10.066, 6.109, 16.09], [8.95, 10.484, 14.951], [2.722, 3.952, 20.081], [7.32, 4.396, 15.39], [7.783, 1.912, 10.937], [9.071, 5.684, 19.288], [6.26, 2.486, 15.743], [5.461, 0.928, 20.954], [1.165, 2.151, 18.342], [8.13, 4.244, 19.097], [1.489, 5.372, 16.271], [5.212, 7.714, 15.596], [9.05, 7.376, 16.458], [7.361, 1.501, 17.485], [4.012, 6.542, 18.513], [10.487, 1.555, 16.92]]}, "run_times": ["melt and quench of 2 cells with the learned potential PET-MAD, 64 runs (168 atoms): 2,407 to 5,410 s each on 4 vCPUs (AMD EPYC, Intel Xeon).", "r²SCAN relaxation, 128 runs (168 atoms): 108 to 1,601 s each on 16 vCPUs (AMD EPYC, Intel Xeon).", "HSE06 single point, 4 runs (168 atoms): 664 to 1,218 s each on 16 vCPUs (AMD EPYC, Intel Xeon)."]}